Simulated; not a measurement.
{"material": "Ni(111) on LaB₆(111) (calcium hexaboride structure)", "family": "metal films on ceramics with which they would react", "design": {"metal": "Ni(111)", "substrate": "LaB6(111)"}, "interface": "Ni(111) on LaB₆(111) (calcium hexaboride structure)", "metal_structure": "fcc", "model": "A clean film on a clean face, at 0 K. It is strained to a common cell with at least six of its atoms to a layer, and never to a smaller one or a multiple of that, even where the two lattices match, so it usually meets the face at many different sites. The work of adhesion is the work to part them, or twice the metal's surface energy if that is less. The contact angle follows from it by the Young–Dupré equation.", "method": "r²SCAN+rVV10 with PAW at 450 eV, in the DFT code. The learned potential PET-MAD searched for the face's reconstruction and the film's placing, and DFT relaxed the lowest that it found, with the ceramic's lower half held and the film's outer layers rigid. There is no dipole correction. Each material's crystal and surface energy, and an insulator's band edges, were calculated once beforehand, and aren't among this design's timed runs.", "check_against_measurements": {"summary": "This method failed its check. On 45 pairs that would react, changes in the work of adhesion were 1.3 J/m² from those of liquid drops, mostly read at second hand, where 0.45 was allowed and predicting none gives 0.94. Under half of the large changes had the right sign. The drops' works were divided by 0.78, for temperature. A real drop lies on the products of its reaction, while this film lies on the unreacted crystal. The angle was not scored, and the height and any barrier are unchecked.", "properties": {}}, "known_limit": "The work to part is the strained film's, while the metal's surface energy is the unstrained one. The contact angle, the cap on the work of adhesion and any interface energy therefore mix the two, and may be biased where the strain changes the film's area by over 5%, as it does in this cell. The size of that bias wasn't calculated.", "warnings": ["The pair was screened for reactions by a potential with no spin, which can miss this metal's."], "work_of_adhesion_J_per_m2": 2.89, "work_to_part_J_per_m2": 2.89, "work_to_part_before_sides_relax_J_per_m2": 3.68, "work_to_part_by_PET_MAD_J_per_m2": 2.66, "given_back_as_sides_relax_J_per_m2": {"film": 0.16, "ceramic": 0.63}, "contact_angle_degrees": 80, "metal_surface_energy_J_per_m2": 2.47, "ceramic_surface_energy_mean_of_both_faces_J_per_m2": 1.83, "first_layer_above_highest_ceramic_atom_angstrom": 1.57, "first_layer_to_nearest_ceramic_atom": {"Ni–B": {"least_angstrom": 1.96, "mean_angstrom": 2.21, "film_atoms": 16, "film_atoms_near_the_least": 10, "near_means_within_angstrom": 0.35}, "Ni–La": {"least_angstrom": 2.59, "mean_angstrom": 3.19, "film_atoms": 16, "film_atoms_near_the_least": 3, "near_means_within_angstrom": 0.35}}, "in_the_top_angstrom_of_a_cell_of_the_bare_face": "6 B and 1 La", "area_angstrom2": 89.4, "film_principal_strains": [0.036, 0.036], "angle_as_laid_between_film_shortest_in_plane_bond_and_face_shortest_repeat_degrees": 30.0, "k_mesh": [3, 3, 1], "crystals": ["LaB₆ is indexed in Pm-3m, with a = 4.147 Å, as DFT relaxed it. It started from the Crystallography Open Database's entry 2104747, which PET-MAD relaxed first."], "structure_relaxed_by_PET_MAD": {"cell_angstrom": [[8.797, 5.079, 0.0], [-0.0, 10.158, 0.0], [0.0, 0.0, 26.669]], "elements": ["B", "B", "B", "B", "B", "B", "B", "B", "B", "La", "La", "La", "B", "B", "B", "B", "B", "B", "B", "B", "B", "B", "B", "B", "B", "B", "B", "B", "B", "B", "La", "La", "La", "B", "B", "B", "B", "B", "B", "B", "B", "B", "B", "B", "B", "B", "B", "B", "B", "B", "B", "La", "La", "La", "B", "B", "B", "B", "B", "B", "B", "B", "B", "B", "B", "B", "B", "B", "B", "B", "B", "B", "La", "La", "La", "B", "B", "B", "B", "B", "B", "B", "B", "B", "Ni", "Ni", "Ni", "Ni", "Ni", "Ni", "Ni", "Ni", "Ni", "Ni", "Ni", "Ni", "Ni", "Ni", "Ni", "Ni", "Ni", "Ni", "Ni", "Ni", "Ni", "Ni", "Ni", "Ni", "Ni", "Ni", "Ni", "Ni", "Ni", "Ni", "Ni", "Ni", "Ni", "Ni", "Ni", "Ni", "Ni", "Ni", "Ni", "Ni", "Ni", "Ni", "Ni", "Ni", "Ni", "Ni", "Ni", "Ni", "Ni", "Ni", "Ni", "Ni", "Ni", "Ni", "Ni", "Ni", "Ni", "Ni", "Ni", "Ni", "Ni", "Ni", "Ni", "Ni"], "positions_angstrom": [[3.741, 4.613, 5.5], [6.673, 9.692, 5.5], [0.809, 9.692, 5.5], [5.865, 11.091, 5.501], [0.0, 0.933, 5.501], [2.933, 6.012, 5.501], [7.989, 14.77, 5.502], [2.125, 4.612, 5.502], [5.057, 9.691, 5.502], [2.932, 1.693, 5.956], [5.864, 6.772, 5.956], [8.796, 11.85, 5.956], [4.993, 3.889, 6.272], [7.925, 8.968, 6.272], [2.061, 8.968, 6.272], [5.864, 12.537, 6.272], [8.796, 7.458, 6.272], [2.932, 7.458, 6.272], [6.736, 3.889, 6.273], [0.872, 3.889, 6.273], [3.804, 8.968, 6.273], [6.746, 13.034, 7.732], [0.881, 2.876, 7.732], [3.814, 7.955, 7.732], [5.864, 4.404, 7.731], [8.796, 9.483, 7.731], [2.932, 9.483, 7.731], [4.982, 2.877, 7.731], [7.914, 7.955, 7.731], [2.05, 7.955, 7.731], [0.002, 10.155, 8.316], [2.934, 5.076, 8.316], [5.866, 10.155, 8.316], [2.052, 2.201, 8.723], [4.984, 7.28, 8.723], [7.917, 12.358, 8.723], [2.932, 10.834, 8.723], [5.864, 5.756, 8.723], [-0.0, 5.756, 8.723], [3.812, 2.201, 8.723], [6.744, 7.28, 8.723], [0.88, 7.28, 8.723], [3.816, 11.342, 10.162], [6.748, 6.256, 10.161], [0.874, 6.266, 10.166], [2.936, 2.714, 10.172], [5.872, 7.785, 10.14], [-0.012, 7.787, 10.179], [2.058, 1.178, 10.14], [4.985, 6.257, 10.173], [7.911, 11.349, 10.178], [5.859, 13.542, 10.97], [8.804, 8.479, 10.834], [2.922, 8.446, 10.836], [4.975, 10.626, 11.171], [7.946, 5.606, 11.171], [2.042, 5.594, 11.167], [2.914, 4.074, 11.211], [5.877, 9.13, 11.118], [8.802, 14.222, 11.2], [0.894, 10.654, 11.117], [3.794, 5.597, 11.214], [6.738, 10.656, 11.197], [3.774, 4.592, 12.707], [6.719, 9.553, 12.614], [0.951, 9.715, 12.615], [5.839, 11.088, 12.672], [8.887, 6.146, 12.568], [2.845, 6.123, 12.652], [7.977, 14.784, 12.673], [1.982, 4.628, 12.644], [4.981, 9.538, 12.569], [2.916, 11.858, 12.893], [5.869, 6.773, 12.888], [8.734, 11.874, 12.987], [5.008, 3.866, 13.706], [7.818, 8.803, 13.672], [2.149, 9.145, 13.684], [5.561, 12.324, 13.795], [0.19, 2.4, 13.593], [2.762, 7.455, 13.699], [6.767, 14.403, 13.804], [0.786, 4.025, 13.679], [3.884, 8.779, 13.603], [10.406, 15.838, 15.236], [10.433, 13.29, 15.313], [10.558, 10.853, 15.16], [10.41, 18.33, 15.223], [8.274, 14.63, 15.152], [8.29, 12.134, 15.448], [8.378, 9.693, 15.309], [8.133, 17.221, 15.277], [6.138, 13.375, 15.34], [6.129, 10.906, 15.155], [6.124, 8.453, 15.237], [6.068, 15.841, 15.268], [12.782, 17.294, 15.268], [12.59, 14.824, 15.279], [12.802, 12.275, 15.222], [12.647, 19.8, 15.193], [11.219, 17.193, 17.204], [11.193, 14.68, 17.249], [11.239, 12.111, 17.229], [11.194, 19.715, 17.17], [8.977, 15.976, 17.189], [9.02, 13.464, 17.256], [9.074, 10.868, 17.271], [8.997, 18.473, 17.253], [6.836, 14.691, 17.261], [6.789, 12.137, 17.277], [6.838, 9.645, 17.217], [6.75, 17.236, 17.228], [13.39, 18.545, 17.252], [13.431, 15.966, 17.219], [13.419, 13.466, 17.223], [13.379, 21.05, 17.196], [11.94, 18.501, 19.167], [11.94, 15.962, 19.167], [11.94, 13.422, 19.167], [11.94, 10.883, 19.167], [9.74, 17.231, 19.167], [9.74, 14.692, 19.167], [9.74, 12.152, 19.167], [9.74, 9.613, 19.167], [7.541, 15.962, 19.167], [7.541, 13.422, 19.167], [7.541, 10.883, 19.167], [7.541, 8.343, 19.167], [5.342, 14.692, 19.167], [5.342, 12.152, 19.167], [5.342, 9.613, 19.167], [5.342, 7.074, 19.167], [10.474, 15.962, 21.169], [10.474, 13.422, 21.169], [10.474, 10.883, 21.169], [10.474, 18.501, 21.169], [8.274, 14.692, 21.169], [8.274, 12.152, 21.169], [8.274, 9.613, 21.169], [8.274, 17.231, 21.169], [6.075, 13.422, 21.169], [6.075, 10.883, 21.169], [6.075, 8.344, 21.169], [6.075, 15.962, 21.169], [12.673, 17.231, 21.169], [12.673, 14.692, 21.169], [12.673, 12.152, 21.169], [12.673, 19.771, 21.169]]}, "structure_relaxed_by_DFT": {"cell_angstrom": [[8.797, 5.079, 0.0], [-0.0, 10.158, 0.0], [0.0, 0.0, 26.669]], "elements": ["B", "B", "B", "B", "B", "B", "B", "B", "B", "La", "La", "La", "B", "B", "B", "B", "B", "B", "B", "B", "B", "B", "B", "B", "B", "B", "B", "B", "B", "B", "La", "La", "La", "B", "B", "B", "B", "B", "B", "B", "B", "B", "B", "B", "B", "B", "B", "B", "B", "B", "B", "La", "La", "La", "B", "B", "B", "B", "B", "B", "B", "B", "B", "B", "B", "B", "B", "B", "B", "B", "B", "B", "La", "La", "La", "B", "B", "B", "B", "B", "B", "B", "B", "B", "Ni", "Ni", "Ni", "Ni", "Ni", "Ni", "Ni", "Ni", "Ni", "Ni", "Ni", "Ni", "Ni", "Ni", "Ni", "Ni", "Ni", "Ni", "Ni", "Ni", "Ni", "Ni", "Ni", "Ni", "Ni", "Ni", "Ni", "Ni", "Ni", "Ni", "Ni", "Ni", "Ni", "Ni", "Ni", "Ni", "Ni", "Ni", "Ni", "Ni", "Ni", "Ni", "Ni", "Ni", "Ni", "Ni", "Ni", "Ni", "Ni", "Ni", "Ni", "Ni", "Ni", "Ni", "Ni", "Ni", "Ni", "Ni", "Ni", "Ni", "Ni", "Ni", "Ni", "Ni"], "positions_angstrom": [[3.741, 4.613, 5.5], [6.673, 9.692, 5.5], [0.809, 9.692, 5.5], [5.865, 11.091, 5.501], [0.0, 0.933, 5.501], [2.933, 6.012, 5.501], [7.989, 14.77, 5.502], [2.125, 4.612, 5.502], [5.057, 9.691, 5.502], [2.932, 1.693, 5.956], [5.864, 6.772, 5.956], [8.796, 11.85, 5.956], [4.993, 3.889, 6.272], [7.925, 8.968, 6.272], [2.061, 8.968, 6.272], [5.864, 12.537, 6.272], [8.796, 7.458, 6.272], [2.932, 7.458, 6.272], [6.736, 3.889, 6.273], [0.872, 3.889, 6.273], [3.804, 8.968, 6.273], [6.746, 13.034, 7.732], [0.881, 2.876, 7.732], [3.814, 7.955, 7.732], [5.864, 4.404, 7.731], [8.796, 9.483, 7.731], [2.932, 9.483, 7.731], [4.982, 2.877, 7.731], [7.914, 7.955, 7.731], [2.05, 7.955, 7.731], [0.002, 10.155, 8.316], [2.934, 5.076, 8.316], [5.866, 10.155, 8.316], [2.052, 2.201, 8.723], [4.984, 7.28, 8.723], [7.917, 12.358, 8.723], [2.932, 10.834, 8.723], [5.864, 5.756, 8.723], [0.0, 5.756, 8.723], [3.812, 2.201, 8.723], [6.744, 7.28, 8.723], [0.88, 7.28, 8.723], [3.824, 11.34, 10.166], [6.753, 6.254, 10.165], [0.877, 6.265, 10.15], [2.934, 2.718, 10.167], [5.869, 7.788, 10.147], [-0.005, 7.794, 10.171], [2.055, 1.181, 10.146], [4.978, 6.257, 10.168], [7.909, 11.343, 10.17], [5.853, 13.551, 10.725], [8.79, 8.467, 10.664], [2.928, 8.468, 10.671], [4.981, 10.638, 11.17], [7.94, 5.604, 11.168], [2.04, 5.595, 11.124], [2.906, 4.069, 11.175], [5.881, 9.134, 11.117], [8.815, 14.217, 11.18], [0.895, 10.654, 11.115], [3.793, 5.607, 11.176], [6.756, 10.652, 11.179], [3.756, 4.602, 12.662], [6.74, 9.553, 12.602], [0.961, 9.703, 12.605], [5.868, 11.115, 12.655], [8.889, 6.134, 12.574], [2.843, 6.134, 12.596], [7.968, 14.759, 12.656], [1.974, 4.63, 12.594], [4.999, 9.55, 12.579], [2.939, 11.867, 12.86], [5.854, 6.756, 12.859], [8.78, 11.862, 12.917], [4.998, 3.884, 13.588], [7.856, 8.788, 13.619], [2.184, 9.122, 13.623], [5.66, 12.447, 13.679], [0.219, 2.406, 13.564], [2.771, 7.466, 13.626], [6.71, 14.269, 13.676], [0.786, 4.024, 13.622], [3.893, 8.766, 13.571], [10.337, 15.868, 15.232], [10.404, 13.307, 15.285], [10.527, 10.868, 15.213], [10.382, 18.367, 15.231], [8.214, 14.666, 15.133], [8.239, 12.165, 15.434], [8.337, 9.711, 15.29], [8.089, 17.301, 15.259], [6.123, 13.392, 15.361], [6.074, 10.933, 15.126], [6.041, 8.499, 15.237], [6.032, 15.824, 15.284], [12.786, 17.334, 15.281], [12.512, 14.84, 15.256], [12.755, 12.283, 15.229], [12.618, 19.809, 15.168], [11.194, 17.195, 17.194], [11.141, 14.71, 17.246], [11.199, 12.129, 17.234], [11.174, 19.735, 17.184], [8.935, 15.998, 17.187], [8.985, 13.481, 17.248], [9.037, 10.904, 17.263], [8.97, 18.502, 17.248], [6.818, 14.707, 17.269], [6.756, 12.139, 17.284], [6.803, 9.656, 17.209], [6.707, 17.254, 17.213], [13.369, 18.565, 17.256], [13.401, 15.978, 17.21], [13.389, 13.487, 17.225], [13.345, 21.064, 17.204], [11.911, 18.518, 19.182], [11.911, 15.978, 19.182], [11.911, 13.439, 19.182], [11.911, 10.9, 19.182], [9.712, 17.248, 19.182], [9.712, 14.709, 19.182], [9.712, 12.169, 19.182], [9.712, 9.63, 19.182], [7.512, 15.978, 19.182], [7.512, 13.439, 19.182], [7.512, 10.9, 19.182], [7.512, 8.36, 19.182], [5.313, 14.709, 19.182], [5.313, 12.169, 19.182], [5.313, 9.63, 19.182], [5.313, 7.09, 19.182], [10.445, 15.978, 21.184], [10.445, 13.439, 21.184], [10.445, 10.9, 21.184], [10.445, 18.518, 21.184], [8.245, 14.709, 21.184], [8.245, 12.169, 21.184], [8.245, 9.63, 21.184], [8.245, 17.248, 21.184], [6.046, 13.439, 21.184], [6.046, 10.9, 21.184], [6.046, 8.36, 21.184], [6.046, 15.978, 21.184], [12.644, 17.248, 21.184], [12.644, 14.709, 21.184], [12.644, 12.169, 21.184], [12.644, 19.787, 21.184]]}, "notes_on_the_results": {"warnings": ["The ceramic's top, from which the height is taken, is at its highest B, and 0.29 Å above the bare face's. Of the atoms in its outer 1 Å, 9 of 18 B have risen by 0.18 to 0.29 Å. The rest have kept their heights within 0.1 Å.", "By PET-MAD's energies of known phases, these two would react, by 0.27 eV an atom. This is their contact before any new phase has grown."]}, "run_times": ["search of a film's placings with PET-MAD (148 atoms): 88 s on 16 vCPUs (Intel Xeon).", "r²SCAN+rVV10 relaxation of a slab (148 atoms): 1,034 s on 60 vCPUs (AMD EPYC).", "r²SCAN+rVV10 relaxation of a slab, 4 runs (64 to 84 atoms): 43 to 569 s each on 16 vCPUs (AMD EPYC)."]}